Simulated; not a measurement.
{"formula": "C22H36CuN6O12", "space_group": "P-1", "property": "Bader charges", "method": {"name": "r²SCAN+rVV10, with Bader's analysis of the density", "program": "our DFT code", "known_error": "In our tests on over 100 crystals, our DFT code's and VASP's mean charges of an element differed by 0.01 e in the median, and by about 0.3 e at most, in perchlorates, where our DFT code's match a calculation with all the electrons."}, "notes": ["Sites are numbered by element in the order of the structure's list, and are given only where an element's atoms differ by 0.05 e or more.", "A Bader charge is not an oxidation state: in a salt it's usually smaller, and in an alloy it also counts how the atoms share the space.", "Our own script averages the atoms' charges, and gives any maximum of the density on a bond between two like atoms of a non-metal or metalloid to those atoms.", "The remaining notes are on the crystal's structure and ground state.", "r²SCAN binds monovalent Cu in oxides too weakly against divalent Cu and the metal, by about 0.1 eV for each Cu atom in our test against measurement. So it makes Cu₂O unstable against CuO and Cu, though the real one is stable.", "Without a U, the gap in r²SCAN+rVV10 of a compound with moments on an open d shell can be several times too narrow.", "r²SCAN+rVV10 can choose the wrong magnetic order, or give one to a crystal that really has none."], "caution": "The crystal's structure or ground state is in some doubt; see the notes after the results.", "values": {"mean_charges_e": {"N": -1.32, "H": 0.17, "Cu": 1.24, "C": 0.7, "O": -1.25}, "charges_of_unlike_sites_e": {"N1": -1.29, "N2": -1.37, "N3": -1.31, "H1": 0.02, "H2": 0.66, "H3": 0.06, "H4": 0.02, "H5": 0.06, "H6": 0.0, "H7": 0.07, "H8": 0.0, "H9": 0.07, "H10": 0.65, "H11": 0.07, "H12": 0.0, "H13": 0.63, "H14": 0.57, "H15": 0.04, "H16": 0.1, "H17": 0.05, "H18": 0.06, "C1": 1.72, "C2": 0.45, "C3": 0.04, "C4": 0.32, "C5": -0.01, "C6": 0.44, "C7": 1.1, "C8": 1.77, "C9": 0.04, "C10": 0.33, "C11": 1.5, "O1": -1.24, "O2": -1.25, "O3": -1.25, "O4": -1.21, "O5": -1.28, "O6": -1.25}, "mean_basin_volumes_Å3": {"N": 11.9, "H": 5.1, "Cu": 10.1, "C": 7.5, "O": 16.8}}, "structure": {"cell": {"a": 7.059, "b": 9.129, "c": 11.025, "alpha": 73.96, "beta": 84.89, "gamma": 68.4}, "sites": [["N", "2i", 0.1301, 0.7613, 0.0323], ["N", "2i", 0.3053, 0.4994, 0.0981], ["N", "2i", 0.3805, 0.0161, 0.6285], ["H", "2i", 0.0019, 0.6581, 0.3298], ["H", "2i", 0.0723, 0.5916, 0.77], ["H", "2i", 0.063, 0.0876, 0.6216], ["H", "2i", 0.0994, 0.5666, 0.5531], ["H", "2i", 0.1842, 0.107, 0.4721], ["H", "2i", 0.2069, 0.7156, 0.4847], ["H", "2i", 0.201, 0.9107, 0.5713], ["H", "2i", 0.1903, 0.4638, 0.3539], ["H", "2i", 0.2544, 0.7883, 0.2424], ["H", "2i", 0.299, 0.1061, 0.9452], ["H", "2i", 0.3208, 0.2451, 0.6624], ["H", "2i", 0.36, 0.5073, 0.5185], ["H", "2i", 0.3808, 0.9165, 0.9594], ["H", "2i", 0.4022, 0.3894, 0.1581], ["H", "2i", 0.4266, 0.2233, 0.5123], ["H", "2i", 0.3848, 0.1157, 0.2454], ["H", "2i", 0.4521, 0.594, 0.2718], ["H", "2i", 0.419, 0.8747, 0.3488], ["Cu", "1a", 0, 0, 0], ["C", "2i", 0.0015, 0.79, 0.8251], ["C", "2i", 0.1203, 0.6885, 0.9407], ["C", "2i", 0.1628, 0.5898, 0.3543], ["C", "2i", 0.1962, 0.0318, 0.5691], ["C", "2i", 0.2099, 0.5953, 0.4845], ["C", "2i", 0.2301, 0.5227, 0.9818], ["C", "2i", 0.2438, 0.6438, 0.1267], ["C", "2i", 0.2649, 0.3865, 0.9245], ["C", "2i", 0.2894, 0.6594, 0.2499], ["C", "2i", 0.4288, 0.1615, 0.6126], ["C", "2i", 0.4857, 0.8782, 0.7109], ["O", "2i", 0.013, 0.2825, 0.2589], ["O", "2i", 0.0842, 0.062, 0.1892], ["O", "2i", 0.187, 0.4209, 0.8168], ["O", "2i", 0.2651, 0.0171, 0.9276], ["O", "2i", 0.3666, 0.2443, 0.9878], ["O", "2i", 0.4458, 0.7512, 0.7368]], "relaxed_in": "r²SCAN+rVV10", "starting_structure": "a measured one from the Crystallography Open Database"}, "ground_state": {"method": "r²SCAN+rVV10", "program": "our DFT code", "energy_above_hull_meV_per_atom": 136, "magnetic_order": "ferromagnetic", "kind_of_order_is_decided_in_this_method": false}, "notes_on_the_results": {"notes": ["The remaining notes are on the crystal's structure and ground state.", "Its volume ends 7% smaller than in the measured structure from which it began. The calculation leaves out thermal and zero-point expansion.", "The magnetic order is undecided, since the lowest states are too close to rank with confidence. The spins lie 7.1 Å or more apart and hardly couple, so they would be paramagnetic at all but the lowest temperatures."]}, "run_times": {"this_property": ["Our DFT code, r²SCAN+rVV10 single point with Bader charges (77 atoms, 72 k-points, spin-polarised): 2.6 min on 16 vCPUs (Intel Xeon)."]}}